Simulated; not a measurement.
{"formula": "CaMnO2", "space_group": "P4/mmm", "property": "electric field gradients and quadrupole couplings", "method": {"name": "r²SCAN+U (U = 1.7 eV on Mn)", "program": "dft", "known_error": "In our tests on 74 crystals, none a known magnet or with a U, 83 quadrupole couplings lay typically 10% from the measured ones, but small ones can be far off, and in four salts with nearly degenerate d orbitals Fe's Mössbauer splittings were mostly 1.6 to 3 times too large."}, "notes": ["The gradients are for atoms at rest. Vzz is the tensor's principal value of largest size. A coupling is the size of eQVzz/h, for the isotope's tabulated quadrupole moment Q (Stone, IAEA, INDC(NDS)-0833, 2021). A site's number counts its element's sites in the structure's order.", "The gradients are those of the magnetic state, whose order, uneven filling of the orbitals or slight distortion can give a site a gradient or an asymmetry that the structure's symmetry forbids. Where it makes a site's atoms differ, the largest is given. An NQR line leaves out the hyperfine field of that order, which would split it.", "The remaining notes are on the crystal's structure and ground state.", "In our tests on oxides of divalent Mn or Ni, the gap in r²SCAN with a U was mostly too narrow, by up to 1.8 eV.", "r²SCAN+U can choose the wrong magnetic order, or give one to a crystal that really has none."], "values": {"sites": {"Ca": {"Vzz_1e21_V_per_m2": -0.24, "asymmetry": 0.63, "isotope": "43Ca", "quadrupole_coupling_size_MHz": 0.235, "highest_NQR_line_MHz": 0.048}, "Mn": {"Vzz_1e21_V_per_m2": -0.44, "asymmetry": 0.18, "Vzz_axis": "along c (towards a neighbouring O)", "isotope": "55Mn", "quadrupole_coupling_size_MHz": 3.49, "highest_NQR_line_MHz": 1.04}, "O1": {"Vzz_1e21_V_per_m2": -5.93, "asymmetry": 0.01, "isotope": "17O", "quadrupole_coupling_size_MHz": 3.67, "highest_NQR_line_MHz": 1.1}, "O2": {"Vzz_1e21_V_per_m2": 5.88, "asymmetry": 0.01, "isotope": "17O", "quadrupole_coupling_size_MHz": 3.64, "highest_NQR_line_MHz": 1.09}}}, "structure": {"cell": {"a": 3.274, "c": 4.606}, "sites": [["Ca", "1a", 0, 0, 0], ["Mn", "1d", 0.5, 0.5, 0.5], ["O", "1b", 0, 0, 0.5], ["O", "1c", 0.5, 0.5, 0]], "relaxed_in": "r²SCAN+U (U = 1.7 eV on Mn)", "starting_structure": "a calculated one from the Materials Project"}, "ground_state": {"method": "r²SCAN+U", "program": "dft", "energy_above_hull_meV_per_atom": 42, "magnetic_order": "antiferromagnetic"}, "notes_on_the_results": {"notes": ["By Löwdin's projections, Mn's d orbitals hold 5.24 electrons, and dxy + dx²−y² − (dxz + dyz)/2 − dz² is 0.00, with z along the axis of Vzz. These counts move charge from anions to cations, so they compare only between sites with like neighbours, and to about 0.03 electron. A positive imbalance makes Vzz more positive, but uneven p orbitals, which aren't counted, often outweigh it.", "The remaining notes are on the crystal's structure and ground state.", "Another structure of this formula, one from the Materials Project in space group Pmmn, lies 23 meV per atom below the crystal."]}, "run_times": {"this_property": ["r²SCAN+U single point with electric field gradients (8 atoms, 384 k-points, spin-polarised): 22 s on 4 vCPUs (AMD EPYC).", "r²SCAN+U single point (8 atoms, 384 k-points, spin-polarised): 19 s on 4 vCPUs (AMD EPYC).", "Together these used 2.7 vCPU-minutes."]}}